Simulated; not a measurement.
{"formula": "Cu3Al", "space_group": "Fm-3m", "property": "dilute substitutional solute", "of": {"solute": "Ge"}, "method": {"name": "r²SCAN supercell, relaxed in a fixed cell and corrected for its strain", "program": "dft", "known_error": "In pure non-magnetic metals, plain r²SCAN missed 22 measured heats of solution by 0.13 eV on average and up to 0.5, 32 changes of volume by 0.6 Å³ and up to 3.8, with transition metals' the worst, and 18 bindings with a vacancy by 0.07 eV and up to 0.2, and all three heats at saturation were 0.3 to 0.7 eV too high; no compound was checked."}, "notes": ["One atom of Ge took the place of one of Al or Cu in a supercell of 64 atoms that repeats every 10.0 Å, and the atoms were relaxed in the fixed cell. Each of three unlike sites was calculated.", "No site between the atoms was calculated. Each relaxation kept its starting symmetry, so a lower form with less would have been missed. Zero-point motion and the entropy of vibrations are left out.", "An element's sites are numbered in the order in which the structure lists them.", "The remaining notes are on the crystal's structure and ground state.", "A real form can lie above another if it is made at high pressure or temperature. DFT can also misrank two forms, as r²SCAN puts rutile above anatase, and hcp Co above bcc."], "values": {"replaces": "Al", "heat_of_solution_from_its_element_eV": 0.34, "chemical_potential_of_the_replaced_atom_for_that_heat_from_its_element_eV": -0.61, "heat_of_solution_at_saturation_eV": 0.34, "change_of_volume_Å3_per_solute_atom": 1.4}, "structure": {"cell": {"a": 5.782}, "sites": [["Cu", "4a", 0, 0, 0], ["Cu", "8c", 0.25, 0.25, 0.25], ["Al", "4b", 0.5, 0.5, 0.5]], "relaxed_in": "r²SCAN", "starting_structure": "a calculated one from the Materials Project"}, "ground_state": {"method": "r²SCAN", "program": "dft", "energy_above_hull_meV_per_atom": 17, "magnetic_order": "none"}, "notes_on_the_results": {"notes": ["Its heat of solution on Al is 0.34 eV, counted from Ge (space group Fd-3m). That is for the growth of the host that favours the solute most, with a chemical potential, counted from the element at 0 K, of −0.61 eV for Al, in equilibrium with solid Cu₁₀Al₃ (structure by analogy). It would be 0.66 eV on Cu1 and 0.93 eV on Cu2, in the growth that favours each. None of the compounds of Ge that were calculated would form first in that growth, so the heat at saturation is the same. The higher that is, the less dissolves.", "Relaxing moves the nearest atoms: 14 Cu by 0.01 Å outwards on average. By the cell's stress and the host's bulk modulus, each atom of Ge would swell the crystal by 1.4 Å³, or 11% of a mean atom's volume. No moment was put on the solute.", "The remaining notes are on the crystal's structure and ground state.", "The crystal lies 17 meV per atom above another structure of this formula, one from the Materials Project in space group Pmmn."]}, "run_times": {"this_property": ["Choice of a supercell: 2 s on 16 vCPUs (Intel Xeon).", "r²SCAN single point, 3 runs (4 atoms, 3,456 k-points): 6 to 9 s each on 4 vCPUs (Intel Xeon), summing to 22 s.", "r²SCAN single point, 6 runs (64 atoms): from 31 s (3×3×3 k-mesh, spin-polarised) to 88 s (6×6×6 k-mesh) on 16 vCPUs (AMD EPYC), summing to 5.4 min.", "r²SCAN relaxation in a fixed cell, 6 runs (64 atoms, 3×3×3 k-mesh): from 20 s to 36 s (both of those: 4 steps) on 16 vCPUs (AMD EPYC), summing to 2.6 min.", "Together these used 2.2 vCPU-hours.", "Its runs, timed or not, include those on the perfect crystal, but not any shared ones behind its elements' energies and its competing phases."]}}